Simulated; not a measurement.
{"formula": "Cs3KHg2Cl8", "space_group": "P-3m1", "property": "spin–orbit splittings at the band edges", "method": {"name": "r²SCAN with spin–orbit coupling", "program": "dft", "known_error": "In our tests on 11 semiconductors with no atom heavier than tellurium, r²SCAN's split-off energies were typically 5% under the measured ones (in Carrier and Wei, arXiv:cond-mat/0403409), while its gaps are usually too narrow, and its spin splittings have had only one test against measurement (Sakano et al., arXiv:1205.3005)."}, "notes": ["The bands, and so the gap, were made self-consistent with spin–orbit coupling, with no atom moved.", "The crystal has an inversion, which with time reversal keeps every level twofold, so no band's spins are split.", "The remaining notes are on the crystal's structure and ground state.", "The gap of a halide in r²SCAN+rVV10 is typically 25 to 35% too narrow, by our tests."], "values": {"r²SCAN_gap_without_the_coupling_eV": 3.61, "r²SCAN_gap_with_the_coupling_eV": 3.55, "valence_top_at": "Γ", "conduction_bottom_at": "Γ", "valence_spin_splitting_meV": 0, "valence_spin_splitting_coefficient_α_eV_Å": 0, "conduction_spin_splitting_meV": 0, "conduction_spin_splitting_coefficient_α_eV_Å": 0}, "structure": {"cell": {"a": 7.531, "c": 9.934}, "sites": [["Cs", "1a", 0, 0, 0], ["Cs", "2d", "1/3", "2/3", 0.3981], ["K", "1b", 0, 0, 0.5], ["Hg", "2d", "1/3", "2/3", 0.8276], ["Cl", "2d", "1/3", "2/3", 0.0679], ["Cl", "6i", 0.167, 0.833, 0.6961]], "relaxed_in": "r²SCAN+rVV10", "starting_structure": "a calculated one from the Alexandria database"}, "ground_state": {"method": "r²SCAN+rVV10", "program": "dft", "energy_above_hull_meV_per_atom": 57, "magnetic_order": "none"}, "notes_on_the_results": {"notes": ["Without the coupling, neither edge is a threefold level that lies clear of the other bands, so no split-off energy is given."]}, "run_times": {"this_property": ["r²SCAN single point, 2 runs (14 atoms): 16 s (18 k-points) and 30 s (100 k-points) on 4 vCPUs (Intel Xeon).", "r²SCAN single point with band energies, 2 runs (14 atoms, 18 k-points): 17 s (bands at 3 k-points) and 35 s (bands at 24 k-points) on 4 vCPUs (Intel Xeon).", "r²SCAN+SOC single point with band energies (14 atoms, 18 k-points, with a search for the band edges over many further k-points): 10 s on 16 vCPUs (Intel Xeon).", "Together these used 9.2 vCPU-minutes."]}}